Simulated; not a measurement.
{"formula": "La2MgIn3", "space_group": "Fmmm", "property": "optical response and colour of a metal", "method": {"name": "r²SCAN", "program": "dft", "known_error": "In our tests on 21 metals, its reflectance near 633 nm missed the measured one by 4 percentage points in the median, but by 19 to 28 in copper, TiN and AuAl₂, and in an earlier test by 38 in VN."}, "notes": ["The spectrum is that of independent particles, without local fields or spin–orbit coupling. The free electrons' damping isn't calculated, but taken as 0.1 eV. The transitions between bands are smeared by 0.1 eV, and their lifetimes, which would smooth peaks and dips, are left out.", "A reflectance is a flat surface's at normal incidence, and the colour is that of its mirror reflection in daylight. They and ε are means over polarisations. The film is free-standing and has that mean ε, and the sunlight is AM1.5G. The sphere is far smaller than the wavelength, and a value for a range is a mean over photon energy. The dip is the lowest clear local minimum from 390 to 750 nm, and its place is only rough.", "r²SCAN misplaces the f levels of La, so the transitions from or to them are unreliable.", "The lowest plasmon is taken as the first energy at which ε₁ rises through zero with an ε₂ under 2, or under 5 if that zero is sharp. The strongest peak of energy loss can lie far higher. Over 8 eV ε₁ often grazes zero, so the plasmon can be many eV wide, and another zero could have counted. Its energy hasn't been tested against measurement."], "structure": {"cell": {"a": 7.838, "b": 10.018, "c": 17.327}, "sites": [["La", "8f", 0.25, 0.25, 0.25], ["La", "8g", 0.2481, 0, 0], ["Mg", "8i", 0, 0, 0.3325], ["In", "8i", 0, 0, 0.1675], ["In", "16m", 0, 0.249, 0.4161]], "relaxed_in": "r²SCAN", "starting_structure": "a calculated one from the Alexandria database"}, "values": {"unscreened_plasma_energy_of_free_electrons_eV": 2.62, "least_unscreened_plasma_energy_over_polarisations_eV": 2.35, "polarisation_of_plasmon_and_onset": "along b", "lowest_plasmon_eV": 11.55, "interband_onset_eV": null, "reflectance_percent": {"450 nm": 50, "550 nm": 53, "633 nm": 60, "650 nm": 60}, "permittivity_at_633_nm": {"ε1": -4.4, "ε2": 21}, "dip_in_reflectance": {"wavelength_nm": 390, "reflectance_percent": 45}, "interband_ε2": {"0.5 eV": 42, "0.75 eV": 27, "1 eV": 26, "1.25 eV": 20, "1.5 eV": 30, "2 eV": 20, "3 eV": 12, "5 eV": 6.7}, "plasmonic_quality_−ε1/ε2_at_633_nm": 0.21, "colour_CIELAB": {"L*": 79, "a*": 3, "b*": 4, "C*": 5}, "sunlight_absorbed_by_an_opaque_piece_percent": 45, "daylight_through_a_10_nm_film_percent": 26, "width_of_hyperbolic_range_eV": 0.0, "absorption_of_a_small_sphere_in_water_um2_per_um3": {"400 to 700 nm": 17, "700 to 1350 nm": 4.4}, "mean_interband_ε2_from_800_to_2500_nm": 27}, "ground_state": {"method": "r²SCAN", "program": "dft", "energy_above_hull_meV_per_atom": 20, "magnetic_order": "none"}, "notes_on_the_results": {"notes": ["The free electrons' plasma energy is 2.62 eV (2.3 along a, 2.8 along b and 2.7 along c). The plasmon is given for light polarised along b, where the crystal conducts best. That polarisation's ε₁ first rises through zero at 0.68 eV, but with an ε₂ of 21 that is too damped to count as a plasmon. The lowest zero that is sharp, or has little loss, is the plasmon at 11.55 eV.", "Up to 8 eV, the mean ε₂ of the transitions between bands has a local peak of 30 at 1.6 eV. For light polarised along b, the ε₂ of the transitions between bands is already over 1 at 0.3 eV, the lowest energy that is looked at, so no onset is given. A clear window, in which it stays under 1 just above the plasmon, is looked for only where the plasmon lies under 5 eV.", "At 633 nm, by axis, ε is −13 + 20i along a, −0.68 + 23i along b and 0.33 + 21i along c. Depending on the polarisation, it reflects 68% along a, 56% along b and 54% along c, a contrast of 14 points.", "The absorption of a small sphere of it in water has no strong, clear peak between 0.5 and 5 eV, but rises to 72 μm² per μm³ by 5 eV. The sphere's plasmon needs ε₁ near −3.5 and a small ε₂.", "From 1.60 eV to 2.67 eV, ε₁ is negative for one polarisation and positive for another, and that is the widest of several such stretches. But to count as hyperbolic it has to be larger in size than ε₂ in both, and no such range is 0.05 eV wide. Within that stretch it comes nearest at 1.72 eV, where ε is −6.4 + 33i along a, 5.4 + 27i along b and 3.8 + 27i along c."]}, "run_times": {"this_property": ["r²SCAN single point with independent-particle optics (12 atoms, 189 k-points, 213 bands, k·p interpolation between the k-points): 3.6 min on 4 vCPUs (AMD EPYC)."]}}